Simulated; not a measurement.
{"formula": "SnSb3(PO4)4", "space_group": "Pm", "property": "band gap and magnetic moments under pressure", "method": {"name": "r²SCAN, from cells of slightly less and more volume with the shape and atoms relaxed, at 0 K", "program": "dft", "known_error": "In our tests of r²SCAN on nine mostly stiff crystals without moments, the gap's dE/d ln V was on average 1.0 eV from the measured one and its dE/dP 7 meV per GPa, though a soft crystal's error per GPa can be many times that, and those tests say nothing of a magnet's slopes."}, "notes": ["The slopes leave out spin–orbit coupling, which can change them.", "The remaining notes are on the crystal's structure and ground state.", "r²SCAN can choose the wrong magnetic order, or give one to a crystal that really has none."], "caution": "Some of these results are doubtful; see the notes after them.", "structure": {"cell": {"a": 5.173, "b": 6.716, "c": 9.555, "beta": 89.17}, "sites": [["Sn", "1a", 0.1983, 0, -0.0249], ["Sb", "1a", 0.0121, 0, 0.4665], ["Sb", "1b", 0.6971, 0.5, 0.1516], ["Sb", "1b", 0.4996, 0.5, 0.6473], ["P", "1a", 0.6606, 0, 0.1959], ["P", "1a", 0.5392, 0, 0.6928], ["P", "1b", 0.1428, 0.5, 0.9178], ["P", "1b", 0.0432, 0.5, 0.4196], ["O", "1a", 0.3693, 0, 0.1644], ["O", "1a", 0.5357, 0, 0.8537], ["O", "1a", 0.6727, 0, 0.3572], ["O", "1a", 0.8318, 0, 0.6525], ["O", "1b", 0.334, 0.5, 0.4583], ["O", "1b", 0.8511, 0.5, 0.9588], ["O", "1b", 1.0407, 0.5, 0.2571], ["O", "1b", 1.1512, 0.5, 0.7562], ["O", "2c", 0.2791, 0.3168, 0.9772], ["O", "2c", 0.4005, 0.1827, 0.6339], ["O", "2c", 0.801, 0.182, 0.1331], ["O", "2c", 0.9034, 0.317, 0.4778]], "relaxed_in": "r²SCAN", "starting_structure": "a calculated one from the Alexandria database"}, "values": {"gap_slope_with_pressure_meV_per_GPa": -42.8, "gap_slope_with_log_volume_eV": 1.1, "least_direct_gap_slope_with_log_volume_eV": 0.59, "log_moment_slope_with_log_volume": null, "hydrostatic_bulk_modulus_GPa": 25.6}, "ground_state": {"method": "r²SCAN", "program": "dft", "energy_above_hull_meV_per_atom": 56, "band_gap_eV": 0.4, "band_gap_with_spin_orbit_eV": 0.41, "magnetic_order": "ferromagnetic", "kind_of_order_is_decided_in_this_method": false}, "notes_on_the_results": {"notes": ["With 2% less and more volume (steps of 0.02 in ln V), and the shape and atoms relaxed, in the same magnetic order, the pressure changes by +0.57 and −0.46 GPa, which is a bulk modulus of 25.6 GPa. Each 1% of volume changes a by 0.61%, b by 0.07% and c by 0.32%, and the angles too.", "The r²SCAN gap changes by −24 meV when squeezed and by +20 meV when stretched, so dE/d ln V is 1.10 eV and dE/dP is −42.8 meV per GPa.", "The least direct gap changes by −11 meV when squeezed and by +12 meV when stretched, so its dE/d ln V is 0.59 eV and its dE/dP is −22.9 meV per GPa.", "The moments are too weak for a slope, at 0.046 μB per atom. From the squeezed cell to the stretched one, the integral of the spin density's size is 0.045, 0.046 and 0.046 μB per atom.", "Its elastic constants didn't settle whether the structure is mechanically stable, and these results are for it with its symmetry kept.", "A slope of under 1 eV in the volume is within the method's error, so even its sign is unsure.", "The remaining notes are on the crystal's structure and ground state.", "The crystal's relaxation moved far from the starting structure.", "The magnetic order is undecided, since a rougher run with opposed spins, which are slight within the atomic spheres, ended near or below parallel spins and wasn't followed up.", "In r²SCAN, a gap as narrow as this crystal's is often half the real one, or less."]}, "run_times": {"this_property": ["r²SCAN relaxation in a fixed cell, 7 runs (24 atoms, 120 k-points, spin-polarised): from 69 s (6 steps) to 2.8 min (7 steps) on 16 vCPUs, summing to 15 min.", "r²SCAN single point with band energies, 3 runs (24 atoms, 120 k-points, spin-polarised): from 39 s (bands at 81 k-points) to 50 s (bands at 56 k-points) on 16 vCPUs, summing to 2.2 min.", "Together these used 4.5 vCPU-hours."]}}